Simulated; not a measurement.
{"formula": "Mg2SnO4", "space_group": "Fd-3m", "property": "phonon spectrum", "method": {"name": "harmonic phonons by finite displacements in r²SCAN", "program": "The DFT code for the forces and phonopy 4.13 for the interpolation, with our own scripts for the force constants and sums", "known_error": "In our tests of r²SCAN on insulators without moments, the highest optical frequency at Γ, without any longitudinal shift, was typically 1.3% from the measured one (91 crystals) and the entropy at 298 K 1.2% (62), with nine in ten within about 6 and 4%, but one soft polar mode was 30% too low."}, "notes": ["The force constants are from frozen waves at 3 distinct wavevectors, on a superlattice that is at least 12 Å across.", "The LO–TO splitting is from Born charges and ε∞ found by perturbation theory with r²SCAN.", "The optical frequencies at Γ are without the shift of the longitudinal modes.", "The sums over the modes are given whether or not the crystal survives to each temperature, and leave out anharmonicity and thermal expansion.", "An instability between the calculated wavevectors could be missed, as could a weak one to a uniform strain.", "The Debye temperature is that of a Debye spectrum with the same mean frequency, and can lie far from the usual one, which rests on the sound waves.", "The dispersion's lines are in the reciprocal axes of the conventional cell, and run from Γ up to the wave that doubles the primitive cell. A point with * is interpolated, which is least sure for the lowest branches, and can make a real mode imaginary. At ζ = 0 the longitudinal modes have their shift for that direction.", "The values leave out spin–orbit coupling.", "The remaining notes are on the crystal's structure and ground state.", "The gap in r²SCAN is typically 20 to 30% too narrow, by our tests."], "caution": "The crystal's structure or ground state is in some doubt; see the notes after the results.", "structure": {"origin_choice": 2, "cell": {"a": 8.572}, "sites": [["Mg", "16c", 0, 0, 0], ["Sn", "8b", 0.375, 0.375, 0.375], ["O", "32e", 0.2424, 0.2424, 0.2424]], "relaxed_in": "r²SCAN", "starting_structure": "a calculated one from the Alexandria database"}, "values": {"has_imaginary_modes": false, "highest_frequency_cm-1": 742, "optical_frequencies_at_gamma_cm-1": [151, 151, 151, 190, 190, 190, 220, 220, 220, 300, 300, 300, 304, 304, 331, 331, 391, 391, 391, 393, 393, 393, 434, 434, 434, 466, 466, 466, 475, 475, 502, 627, 627, 627, 630, 630, 630, 715, 726], "highest_longitudinal_frequency_at_gamma_cm-1": 741, "frequencies_at_zone_boundary_cm-1": {"L": [107, 107, 109, 109, 150, 186, 189, 189, 209, 289, 289, 299, 299, 301, 308, 325, 325, 334, 370, 370, 373, 377, 377, 386, 386, 407, 407, 448, 457, 457, 475, 475, 499, 528, 627, 627, 631, 631, 682, 696, 725, 742], "X": [128, 128, 131, 131, 166, 166, 190, 190, 280, 280, 286, 286, 300, 300, 314, 314, 314, 314, 376, 376, 380, 380, 391, 391, 417, 417, 428, 428, 435, 435, 488, 488, 497, 497, 627, 627, 633, 633, 692, 692, 732, 732]}, "dispersion_cm-1": {"(ζ, 0, 0)": {"ζ = 0": [0, 0, 0, 151, 151, 151, 190, 190, 203, 220, 220, 220, 300, 300, 300, 304, 304, 331, 331, 391, 391, 393, 393, 393, 434, 434, 434, 466, 466, 466, 475, 475, 502, 502, 627, 627, 630, 630, 630, 715, 726, 741], "ζ = 1/2*": [84, 84, 124, 141, 141, 151, 198, 198, 226, 236, 236, 244, 296, 306, 326, 331, 331, 343, 344, 376, 376, 392, 392, 405, 408, 408, 420, 429, 464, 469, 486, 486, 491, 500, 627, 627, 632, 632, 659, 718, 718, 739], "ζ = 1": [128, 128, 131, 131, 166, 166, 190, 190, 280, 280, 286, 286, 300, 300, 314, 314, 314, 314, 376, 376, 380, 380, 391, 391, 417, 417, 428, 428, 435, 435, 488, 488, 497, 497, 627, 627, 633, 633, 692, 692, 732, 732]}, "(ζ, ζ, 0)": {"ζ = 0": [0, 0, 0, 151, 151, 151, 190, 190, 203, 220, 220, 220, 300, 300, 300, 304, 304, 331, 331, 391, 391, 393, 393, 393, 434, 434, 434, 466, 466, 466, 475, 475, 502, 502, 627, 627, 630, 630, 630, 715, 726, 741], "ζ = 1/2*": [84, 117, 133, 142, 142, 166, 189, 216, 233, 234, 238, 293, 306, 313, 325, 330, 341, 346, 359, 363, 368, 376, 376, 389, 408, 411, 415, 428, 453, 462, 472, 494, 502, 512, 627, 628, 630, 631, 675, 711, 717, 739], "ζ = 1": [128, 128, 131, 131, 166, 166, 190, 190, 280, 280, 286, 286, 300, 300, 314, 314, 314, 314, 376, 376, 380, 380, 391, 391, 417, 417, 428, 428, 435, 435, 488, 488, 497, 497, 627, 627, 633, 633, 692, 692, 732, 732]}, "(ζ, ζ, ζ)": {"ζ = 0": [0, 0, 0, 151, 151, 151, 190, 190, 203, 220, 220, 220, 300, 300, 300, 304, 304, 331, 331, 391, 391, 393, 393, 393, 434, 434, 434, 466, 466, 466, 475, 475, 502, 502, 627, 627, 630, 630, 630, 715, 726, 741], "ζ = 1/4*": [59, 59, 124, 140, 140, 153, 191, 191, 214, 233, 244, 244, 304, 304, 315, 327, 327, 338, 338, 385, 385, 385, 385, 396, 396, 416, 416, 464, 464, 465, 476, 476, 496, 516, 627, 627, 631, 631, 653, 713, 724, 741], "ζ = 1/2": [107, 107, 109, 109, 150, 186, 189, 189, 209, 289, 289, 299, 299, 301, 308, 325, 325, 334, 370, 370, 373, 377, 377, 386, 386, 407, 407, 448, 457, 457, 475, 475, 499, 528, 627, 627, 631, 631, 682, 696, 725, 742]}}, "density_of_states": {"bin_width_cm-1": 40, "percent_of_modes": [0, 1, 3, 9, 5, 5, 4, 8, 11, 12, 10, 7, 7, 0, 0, 10, 1, 4, 4]}, "mean_frequency_cm-1": 388, "mean_frequency_by_element_cm-1": {"Mg": 342, "Sn": 202, "O": 457}, "debye_temperature_of_the_mean_frequency_K": 744, "widest_gap_cm-1": 99, "branch_groups": [{"branches": 34, "range_cm-1": [0, 528], "kinetic_energy_percent": {"O": 49, "Mg": 35, "Sn": 16}}, {"branches": 8, "range_cm-1": [627, 742], "kinetic_energy_percent": {"O": 91}}], "zero_point_energy_meV_per_atom": 72.1, "vibrational_free_energy_meV_per_atom": {"50 K": 72, "100 K": 71, "200 K": 65, "298 K": 52, "600 K": -24, "1000 K": -179}, "vibrational_entropy_J_per_K_mol_atoms": {"50 K": 0.6, "100 K": 2.9, "200 K": 9.6, "298 K": 16.1, "600 K": 30.9, "1000 K": 43.0}, "isochoric_heat_capacity_J_per_K_mol_atoms": {"50 K": 1.6, "100 K": 5.8, "200 K": 14.0, "298 K": 18.5, "600 K": 23.0, "1000 K": 24.2}, "isochoric_specific_heat_at_298_K_J_per_g_K": 0.558, "mean_on_site_force_constant_N_per_m": {"Mg": 183, "Sn": 461, "O": 223}, "rms_displacement_along_one_axis_at_298_K_Å": {"Mg": 0.07, "Sn": 0.06, "O": 0.073}, "rms_displacement_along_one_axis_at_0_K_Å": {"Mg": 0.048, "Sn": 0.031, "O": 0.053}}, "ground_state": {"method": "r²SCAN", "program": "dft", "energy_above_hull_meV_per_atom": 37, "magnetic_order": "none"}, "notes_on_the_results": {"notes": ["The zone's boundary is listed only where a wave doubles the cell. The softest mode there has 78% of its kinetic energy on Sn and 14% on O, and moves the atoms mostly across the wavevector.", "The remaining notes are on the crystal's structure and ground state.", "The crystal lies 37 meV per atom above another structure of this formula, one from Alexandria in space group P4_122."]}, "run_times": {"this_property": ["r²SCAN single point, 5 runs (14 atoms, 128 k-points): 9 to 27 s each on 4 vCPUs (AMD EPYC), summing to 1.9 min.", "r²SCAN single point, 10 runs (28 atoms, 64 k-points): 13 to 22 s each on 16 vCPUs (AMD EPYC), summing to 2.5 min.", "r²SCAN DFPT permittivity and Born charges with their ground state (14 atoms, 5×5×5 k-mesh, further k-points of its own for the field's response): 11 s on 16 vCPUs (AMD EPYC).", "phonopy, phonon spectrum and thermal properties from given force constants (14 atoms): 2 s on 4 vCPUs (AMD EPYC).", "phonopy, phonon density of states from given force constants (14 atoms): 2 s on 4 vCPUs (AMD EPYC).", "phonopy, phonon dispersion from given force constants (14 atoms): 1 s on 4 vCPUs (AMD EPYC).", "Together these used 50 vCPU-minutes."]}}